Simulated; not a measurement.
{"formula": "Bi2GeTe4", "space_group": "R-3m", "property": "band gap under pressure", "method": {"name": "r²SCAN+rVV10, from cells of slightly less and more volume with the shape and atoms relaxed, at 0 K", "program": "dft", "known_error": "In our tests of r²SCAN on nine mostly stiff crystals without moments, the gap's dE/d ln V was on average 1.0 eV from the measured one and its dE/dP 7 meV per GPa, though a soft crystal's error per GPa can be many times that."}, "notes": ["Its molecules, chains or layers are only weakly bound to one another, so the modulus, and any slope per GPa, is rough.", "The remaining notes are on the crystal's structure and ground state.", "Without spin–orbit coupling, the gap in r²SCAN+rVV10 of a compound of Pb, Bi or Po can be far wider than the real one, as it is in PbTe and Bi₂Te₃.", "With spin–orbit coupling a gap in r²SCAN+rVV10 is usually too narrow, so it needn't be nearer the real one than the gap without."], "caution": "Some of these results are doubtful; see the notes after them.", "values": {"gap_slope_with_pressure_meV_per_GPa": -148, "gap_slope_with_log_volume_eV": 4.66, "least_direct_gap_slope_with_log_volume_eV": 4.73, "hydrostatic_bulk_modulus_GPa": 31.4}, "structure": {"cell": {"a": 4.335, "c": 41.924}, "sites": [["Bi", "6c", 0, 0, 0.4225], ["Ge", "3a", 0, 0, 0], ["Te", "6c", 0, 0, 0.1308], ["Te", "6c", 0, 0, 0.294]], "relaxed_in": "r²SCAN+rVV10", "starting_structure": "a calculated one from the Materials Project"}, "ground_state": {"method": "r²SCAN+rVV10", "program": "dft", "energy_above_hull_meV_per_atom": 22, "band_gap_eV": 0.79, "band_gap_with_spin_orbit_eV": 0.0, "magnetic_order": "none"}, "notes_on_the_results": {"notes": ["With 2% less and more volume (steps of 0.02 in ln V), and the shape and atoms relaxed, the pressure changes by +0.69 and −0.57 GPa, which is a bulk modulus of 31.4 GPa. Each 1% of volume changes a by 0.20% and c by 0.60%.", "The r²SCAN+rVV10 gap changes by −90 meV when squeezed and by +96 meV when stretched, so dE/d ln V is 4.66 eV and dE/dP is −148.1 meV per GPa.", "The least direct gap changes by −100 meV when squeezed and by +89 meV when stretched, so its dE/d ln V is 4.73 eV and its dE/dP is −150.4 meV per GPa.", "Spin–orbit coupling closes the gap in r²SCAN+rVV10, so these values, which leave it out, may be far off."]}, "run_times": {"this_property": ["r²SCAN+rVV10 relaxation in a fixed cell, 7 runs (7 atoms, 196 k-points): from 6 s (1 step) to 18 s (4 steps) on 16 vCPUs, summing to 82 s.", "r²SCAN+rVV10 single point with band energies, 3 runs (7 atoms, bands at 27 k-points): from 7 s (49 k-points) to 23 s (98 k-points) on 4 vCPUs, summing to 38 s.", "Together these used 24 vCPU-minutes."]}}